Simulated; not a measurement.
{"formula": "PbS", "space_group": "Fm-3m", "property": "point defect", "of": {"defect": "interstitial W"}, "method": {"name": "HSE06 supercell at one k-point, with the atoms relaxed from where r²SCAN+rVV10 left them after a search in PBEsol, and corrected for its size, with r²SCAN+rVV10's changes of energy in a larger supercell of 128 atoms", "program": "VASP 6.6.1, with our DFT code for the band gap and the permittivities, our DFT code for the step to the valence-band top, and pydefect 0.10.1 for the correction", "known_error": "Twelve levels of V to Ni in five semiconductors, none an oxide or halide, lay 0.2 eV too near the valence band on average and up to 0.75; those tests had no larger supercell, no relaxation in the hybrid and no 4d or 5d guest. This method failed a later check on impurities in Ge, which was that check's only host with a gap under 1 eV. It missed 9 of 19 measured levels, and we allowed at most a fifth. With each missed one put at a band edge, it was off by 31% of the gap on average, and a guess of mid-gap by 24%. That leaves out 11 more, which it hadn't settled or hadn't been run for. Any check of this hybrid's levels against measurement, here or in the notes, used r²SCAN's step from the supercell's highest filled level to the valence-band top. None was repeated with the hybrid's own step, which is used here. That step is calculated in our DFT code, and is taken to be the same in VASP."}, "notes": ["Charges from +6 to 0 were calculated, in a supercell of 54 atoms whose images lie 12.6 Å apart. There, at one mean-value k-point, away from Γ, VASP relaxed 20 defect structures with PBEsol, and then, with r²SCAN+rVV10, the best at each charge that the defect held. A relaxation stops, often at its first step in the second functional, once it is predicted to gain under 4 meV more in the first or 8 meV in the second, and that gain is counted. One that runs out of steps may have up to 50 meV left. The size correction (after Kumagai and Oba) uses a static permittivity of over 200.", "Each charge's spin was chosen at a k-point that splits degenerate levels, and in PBEsol unless another came close there, so a higher one may be the true one. Only its likeliest places were calculated, so a lower one may have been missed. Only the nearest neighbours are listed, so longer bonds may be left out.", "Spin–orbit coupling is left out, though it is strong in the 5d shell of W, so any level or spin that involves that shell is less sure.", "The remaining notes are on the crystal's structure and ground state.", "The ground state's two gaps alone don't show whether spin–orbit coupling has inverted the bands.", "Without spin–orbit coupling, the gap in r²SCAN+rVV10 of a compound of Pb, Bi or Po can be far wider than the real one, as it is in PbTe and Bi₂Te₃.", "With spin–orbit coupling a gap in r²SCAN+rVV10 is usually too narrow, unless the bands are inverted, so it needn't be nearer the real one than the gap without."], "caution": "Some of these results are doubtful; see the notes after them.", "structure": {"cell": {"a": 5.941}, "sites": [["Pb", "4a", 0, 0, 0], ["S", "4b", 0.5, 0.5, 0.5]], "relaxed_in": "r²SCAN+rVV10", "starting_structure": "a measured one from the Crystallography Open Database"}, "values": {"host_band_gap_eV": 0.81, "stable_charges": null, "transition_levels": [{"charges": "+5/+4", "above_valence_band_eV": 0.04, "below_conduction_band_eV": 0.77}, {"charges": "+4/+3", "above_valence_band_eV": 0.74, "below_conduction_band_eV": 0.07}, {"charges": "+3/+2", "above_valence_band_eV": null, "below_conduction_band_eV": null}, {"charges": "+2/+1", "above_valence_band_eV": null, "below_conduction_band_eV": null}, {"charges": "+1/0", "above_valence_band_eV": null, "below_conduction_band_eV": null}]}, "ground_state": {"method": "r²SCAN+rVV10", "program": "our DFT code", "energy_above_hull_meV_per_atom": 0, "magnetic_order": "none"}, "notes_on_the_results": {"notes": ["VASP then relaxed the perfect cell and eight of the defect's structures in HSE06, on the same lattice but without dispersion forces. The perfect cell's atoms hardly moved. The valence-band top is the perfect cell's highest level, moved by HSE06's own step from its k-point to the true top, and the gap of 0.8 eV is HSE06's by our DFT code. These values leave out spin–orbit coupling, which narrows the ground state's gap by 0.48 eV. The step from the perfect cell's highest filled level to the valence-band top is 0.40 eV, by two HSE06 runs in our DFT code on r²SCAN+rVV10's structures: the perfect supercell at its one k-point, and the crystal's own cell on a k-mesh. Having only one k-point shifts that level, usually downwards through the exact exchange, and counting the step from it cancels that error.", "With r²SCAN+rVV10, VASP also relaxed the states that are stable or nearly so in a larger supercell, of 128 atoms whose images lie 16.8 Å apart, and corrected them likewise. That changed their energies by −0.05 eV at +6, +0.06 eV at +5, −0.02 eV at +4, +0.14 eV at +3, +0.20 eV at +2, +0.36 eV at +1 and +0.45 eV at 0. HSE06 wasn't run in that cell, and its energies at those charges are given the same changes. A still larger cell might move a level by up to as much again, either way.", "As the Fermi level rises through the gap, the defect's charge seems to go from +5 to +4, then +3, then +2, then +1, then 0. (+5/+4) lies 0.04 eV above the valence-band top and 0.77 eV below the conduction-band bottom. (+4/+3) lies 0.74 eV above the valence-band top and 0.07 eV below the conduction-band bottom. (+3/+2) isn't settled: at a charge of +2, a further electron may well be held like the one before it, but this method can't show by how much. (+2/+1) isn't settled: at a charge of +2, a further electron may well be held like the one before it, but this method can't show by how much. (+1/0) isn't settled: at a charge of +1, a further electron may well be held like the one before it, but this method can't show by how much. It isn't known whether the defect can turn negative.", "Counting from the valence-band top, the study from r²SCAN+rVV10's energies, in the same gap, has (+6/+5) at 0.07 eV; (+5/+4) at 0.11 eV; (+4/+3) at 0.70 eV; (+3/+2) not settled; (+2/+1) not settled; (+1/0) not settled. Not all of that study's levels are settled.", "At a charge of +4, with two unpaired electrons and 87% of the atoms' spin on one W, it has 4 S at 2.29 to 2.41 Å. At a charge of +3, with three unpaired electrons and 81% of the atoms' spin on one W, it has 4 S at 2.29 to 2.41 Å. At a charge of +5, with one unpaired electron and 87% of the atoms' spin on one W, it has 4 S at 2.27 Å.", "The defect's own relaxation in HSE06 gained 0.04 eV at +6, 0.03 eV at +5, 0.03 eV at +4, 0.03 eV at +3, 0.03 eV at +2, 0.06 eV at +1 and 0.06 eV at 0.", "Where W has a partly filled d or f shell, its levels are less sure, since its starting structures and spins come from semilocal functionals, and a hybrid too can misplace such a shell. That near the valence-band top, and at so high a charge, (+5/+4) may not lie in the gap at all, given the error of the correction for the cell's size. At a charge of +5 the correction for the cell's size is 1.1 eV. It takes the charge as a point, and hasn't been tested here at so high a charge, so what rests on that state is less sure than usual.", "These further numbers aren't settled. Another state at a charge of +2 isn't counted, since a carrier has a wide orbital, which in so small a cell gains too much by exchange with itself. If it is counted, then by HSE06's own states, at +6, +5, +4, +3, +2, +1 and 0, (+3/+2) lies 0.01 eV inside the conduction band, (+1/0) lies 0.15 eV inside the conduction band and (+2/+1) lies 0.24 eV inside the conduction band. The energy of so spread an electron depends on the cell. At its one k-point, the perfect crystal's lowest empty level lies 0.37 eV above the conduction-band bottom, and the electron gains up to 0.09 eV by exchange with itself.", "In r²SCAN another spin lay about as low at a charge of +3. The hybrid may not have been run with that spin, so such a charge may be more stable than it seems here.", "This defect has no settled list of stable charges in HSE06 or DD-RSH-CAM, so the functionals aren't compared on those, or on whether it has donor or acceptor levels. Of the levels that can be compared, (+5/+4) differs most: r²SCAN+rVV10 and HSE06 put it 14% and 5% of the way up their gaps, and differ by 9% of the gap. Levels that aren't settled in r²SCAN+rVV10, HSE06 or DD-RSH-CAM are left out of this comparison, and the functionals may differ more on those. These results aren't independent: each hybrid starts from r²SCAN+rVV10's structures and spins and tries no other charge, and r²SCAN+rVV10 takes HSE06's band edges."]}, "run_times": {"this_property": ["Our DFT code, r²SCAN single point, 2 runs (2 atoms): 3 s (6×6×6 k-mesh) and 3 s (9×9×9 k-mesh) on 4 vCPUs.", "Our DFT code, r²SCAN single point with band energies, 3 runs (2 atoms): from 2 s (432 k-points, bands at 12 k-points) to 4 s (7×7×7 k-mesh, bands at 4 k-points) on 4 vCPUs (AMD EPYC), summing to 10 s.", "Our DFT code, HSE06 single point with band energies (2 atoms, 7×7×7 k-mesh, bands at 1 k-point): 10 s on 16 vCPUs (AMD EPYC).", "Our DFT code, r²SCAN DFPT Γ-point phonons, permittivity and Born charges with their ground state (2 atoms, 9×9×9 k-mesh, further k-points of its own for the field's response): 24 s on 4 vCPUs (AMD EPYC).", "Our DFT code, r²SCAN DFPT Γ-point phonons with their ground state (2 atoms, 14×14×14 k-mesh): 8 s on 16 vCPUs (AMD EPYC).", "pydefect, finite-size charge corrections, 42 runs: 1 to 4 s each on 4 vCPUs, summing to 98 s.", "Our DFT code, HSE06 single point of the perfect supercell for the step to the valence-band top (54 atoms, 1 k-point): 13 s on 16 vCPUs (Intel Xeon).", "Our DFT code, HSE06 single point with band edges for the step to the valence-band top (2 atoms, 441 k-points): 5 s on 16 vCPUs (Intel Xeon).", "Its runs, timed or not, include those on the perfect crystal, and the semilocal search for the defect's structures."]}}